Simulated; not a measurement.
{"film": "Co", "face": "Co(0001)", "precursor": "Co(acac)3", "co_reactants": ["CH3OH"], "abbreviations": {"Hacac": "acetylacetone (enol), C5H8O2", "acac": "acetylacetonate, C5H7O2"}, "about": "A calculated cycle of thermal atomic layer deposition (ALD), in growth on one face of the film itself, so it says nothing of nucleation on another material. Its values are calculated, and use a measurement only where they say so. The precursor and the process may never have been tried, and volatility wasn't calculated. * marks an adsorbed species, (g) a gas and (s) a solid. Formulas show which atoms are joined, and no multiple bonds.", "caveat": "In rev-vdW-DF2's tests of this slab with Cl, CO and an adatom, a finer k-mesh than the energies' moved an energy of adsorption by up to 0.02 eV (1.2%), a wider cell (where the site was the same) by 0.01 eV (0.7%), and more held layers by 0.02 eV (0.9%), where the percentages are of those energies' mean size. r²SCAN+rVV10 makes the clean slab a stronger magnet than rev-vdW-DF2 does (1.80 μB an atom against 1.67), and can stand apart on it: counted from CH₄ and H₂, it puts a C atom 0.67 eV higher, against at most 0.13 on the pure metals without spin.", "series": ["Thermal ALD on Co(0001) with CH3OH, in which the metal's precursor changes", "Thermal ALD on Co(0001) from Co(acac)3, in which the co-reactant changes", "Thermal ALD from Co(acac)3 and CH3OH, in which the film or its face changes"], "conditions": "Co(acac)3 at 10 Pa for 2 s, then CH3OH at 100 Pa for 10 s, each followed by 5 s in vacuum.", "method": {"slab": "The slab was cut from the crystal at rev-vdW-DF2's lattice (a = 2.478, c = 4.003 Å), and is 6.0 Å thick, with its lowest 50% of atoms held. It's a magnet in rev-vdW-DF2, with up to 1.7 μB on an atom, and the learned potentials that proposed its structures take no spin.", "dft": "Plane-wave PAW DFT in our DFT code. Each adsorbed fragment and each step was calculated alone on a slab about 11 to 14 Å wide. Learned potentials proposed poses and paths, and rev-vdW-DF2 gave the structures and the adsorbates' harmonic vibrations. r²SCAN+rVV10, optB88-vdW and RPBE are single points on those. optB88-vdW is close kin to rev-vdW-DF2, so their agreement shows little. RPBE has no dispersion, and can leave a molecule unbound on those structures, which acts as a false barrier to its landing, so its kinetics means little for bulky precursors.", "network": "The steps were listed by rule: the loss of each ligand, the scissions of small fragments, chosen transfers of H and of ligands, and the ways to volatile products. A step outside that list may be faster. A metal complex or silane that any of our cycles doses is taken only in the pose in which it lands, even where a step makes it on the face. Some have a form that is lower by 0.2 to about 2 eV, so such a step can be far too slow. A larger ligand breaks down only by the one or two routes that a rough search with the learned potential PET-MAD found easiest, and takes H in one order. That choice matters: for one Ru precursor, adding other cycles' carbon fragments cut the growth 7 to 600 times, and the precursor's own deposition thousands of times.", "rates": "Harmonic transition-state theory, on the adsorbates' own modes less a saddle's lowest, with those under 50 cm⁻¹ raised to that, and ideal gases with their full entropy. There's no tunnelling, and equivalent paths count once. Diffusion and a molecule's landing in its adsorbed state are assumed to have no barrier. An atom joins or leaves a solid, with no barrier, as a bare adatom. On a flat face a lone one usually lies well above the solid, so the last ligand may leave more easily at a real step or island. A metal atom can also do so with one of the face's O, as at a kink, and in a further run with one halogen. Either can give etching, which may or may not be real. Where DFT's layers of a compound film's own elements, or of Al or Zn, gather into islands, atoms also pass straight between those and the solids, which can speed etching as well as growth, though a step's values are a lone adatom's. Other atoms first have to leave theirs.", "simulation": "Our own mean-field rate equations, with 15 sites a nm² and nothing fitted to measurements, ran from the clean face for up to 100 cycles. Residues can go on building up for thousands, so even a growth that isn't marked as still changing may later fall, or stop. By-products never return, one with a metal, Si or B but no C or H leaves no faster than its vapour pressure in that functional allows (where it isn't also a reactant, and the calculated solids and 100 Pa of O2 can make it up; RPBE's is often many powers of ten above the others', and can give false etching), and the face keeps its structure. In a cycle, residues stay on top and block the face, and a solid that their chemical potentials favour is only noted. The precursor was also run by itself, on the steps that all its cycles on this face share, and once more with its metal's carbides, nitrides, oxides and phosphides free to grow and one atomic layer of the film within reach. Any carbon of its own can also become graphite, with no barrier, in a third such run, and in no other. In those three its own O, and its N except on a nitride, are crowded as its other fragments are. No other solid has a surface of its own, so the model can miss the growth of an oxide that ends a real window. The cycles ended sooner only where they repeated exactly, or were very slow to integrate. Any others are marked as still changing if their deposit varied by over 5% plus 0.005 atoms a nm² in the last 30, unless they swing. A swing's mean can depend on the time steps. Bare foreign adatoms that are under 1e-20 a site name no solid, unless the face also holds islands of them, or bare carbon chains.", "crowding": "A fragment's binding weakens as in DFT's layers of it, or of one with the same two or more atoms other than H, and steeply beyond the densest, which a small cell can make too sharp for a large ligand. Any other, and NH3, is raised by the layer's spreading pressure times its van der Waals footprint, and if it's volatile by at most its binding. Any attraction in DFT's layers is left out, unless single atoms gather into islands. A gas with a calculated vapour pressure counts as volatile above 1e-4 Pa, a sharp switch that can itself start or stop the growth. Only this cycle's own layers lend their curves, so another cycle on this face may crowd the same fragment differently. A molecule that may lie on top of the layer takes almost no room, so one that evaporates slowly can pile up past a layer. A metal complex's saddle is raised as its reactants are, and any other by the mean of its two sides. There are no hydrogen bonds between unlike species, so NH3 and H2O are hindered too much. In 5678 of our rev-vdW-DF2 calculations of a fragment or a saddle in a layer of another, made after this rule was chosen, the mean rise was 0.52 eV, and 0.80 eV by this rule, whose mean error was 0.50 eV (77% of the rises' mean size). 40% of those layers were of O, CO, Cl or F, and 75% on pure metals. A full layer can jam, since a step's products need their whole size in it, which can give a false lack of growth. Growth can be very sensitive to those sizes: making one residue 7% smaller cut one cycle's a hundredfold, and giving fragments that differ only in H their own sizes, in place of one, moved some onsets by over 200 K, in several functionals alike. The model also assumes that H crowds only H, that bare metal atoms crowd only each other, that a co-reactant's own O, N, halogen, Si, B, Al or Zn species crowd only each other (but for O beside a halide or oxide precursor), and that all the rest crowd each other. In DFT's layers those groups do crowd each other. The assumption stands in for a real layer's defects and for reactions on top of it, so the groups' amounts can add up to more than a real face holds. One further run has a single group. Where a layer was calculated in two cells, and its lone fragment binds more strongly in the wider one than in the narrower, that gain is left out, as is any smaller repulsion."}, "checks_against_measurements": ["This model missed our pass mark against published processes (70% of each outcome right, and temperatures within 50 K, better than guessing their median and 75% in order). So did an earlier version, whose cases guided its changes. It ran at its own doses, on flat faces, and is fitted to no case, but wasn't built blind to any. Growth counted, self-limited or not, at any temperature that the paper tried, unless one foreign solid stayed favoured. The figures are rev-vdW-DF2's. Its new cases are too few for a pass. Of 6 processes that grew the metal, it grew it in 3, but all of those are just old cases with one more dose. In 6 that grew an oxide or a nitride, it grew no metal, but nothing else either. For 7 precursors, its temperatures of decomposition were a mean 219 K from the published ones (42% of the absolute temperature; +162 K with its sign), or 120 K (23%; +40 K) if their carbon can become graphite, against 85 K for guessing their median. Many of the published ones are only upper bounds, and one is disputed. On the old cases, which are no test of the changes, it grew the metal in 19 of the 24 that did (RPBE in 4, and rev-vdW-DF2 in 2 if every adsorbate crowds every other), and wrongly in 3 of the 11 that didn't. It was off by 78 K (16%; +58 K) in 18 lowest reported temperatures of growth, against 47 K for guessing, and by 267 K (50%; +255 K) in 8 of decomposition, or 126 K (24%; +37 K) with graphite, against 86 K. Temperatures outside 50 to 650 °C count as those ends, and without graphite 9 of the 15 precursors didn't decompose below 650 °C. Most of the processes that grew the metal burn the ligands of Ru, Rh or Ir, and none confirms the model's growth from a chloride, or of a silicide or an aluminide.", "The model also missed our pass mark on published processes for Co, Cu, Ni, Pt, W and four nitrides, with no silicide or aluminide among them. They were listed beforehand, but the model was then changed after runs on closely related cycles, and a few weren't calculated. In rev-vdW-DF2 it grew the metal in 13 of 15 that did (7 if every adsorbate crowds every other, and 4 in RPBE), though two of those were only a Cu precursor's own decomposition. The count stayed at 13 until more of nitrogen's steps were added, which made it 14, but that came after these results had been seen, so the gain is no test. It grew the metal in just 2 of 12 more that had been set aside as poorer tests. It grew a conducting nitride in 2 of 10 that did, and only from 450 °C. Of 28 that gave an oxide, another nitride or nothing, it wrongly grew the conductor in 11 (4 with that crowding), and nothing in 14. With O₂ or O₃ as the only co-reactant, all 12 processes of Co, Cu, Ni and W really gave oxides, but it gave the metal in 7. It was off by a mean 122 K (23% of the absolute temperature; +89 K with its sign) in 11 lowest reported temperatures of growth, most of all on the nitrides, against 79 K for guessing their median. In 11 temperatures of decomposition, many only bounds and none on Cu or Ni, it was off by 264 K (51%; +264 K), or 135 K (26%; +84 K) with graphite, against 66 K. Those figures count as 650 °C the 2 that didn't grow below that, and the 7 that didn't decompose (1 with graphite).", "Against the tabulated enthalpies of 26 whole reactions of 12 precursors (halides, carbonyls and RuO₄), for each molecule of precursor, the mean absolute error was 1.57 eV (47% of the mean size) in rev-vdW-DF2, 1.59 (47%) in r²SCAN+rVV10, 1.94 (57%) in optB88-vdW and 1.76 (52%) in RPBE. Every one was too far uphill in every method, so the methods' spread doesn't show this error. VASP repeated three of them in all but RPBE, and was a further 0.05 to 0.36 eV uphill (2% to 13% of the error). In rev-vdW-DF2, 93 differences between them of over 0.3 eV (5.1 on average) were 15% off, and 95% had the right sign. So rev-vdW-DF2 missed our pass mark (0.5 eV and 15%). For 3 that burn two precursors' ligands, the mean absolute error was 5.53 eV (8.9% of the mean size) in rev-vdW-DF2, 4.46 (7.1%) in r²SCAN+rVV10, 5.67 (9.1%) in optB88-vdW and 4.88 (7.8%) in RPBE. So rev-vdW-DF2 missed our pass mark (the same).", "Against 15 barriers of small molecules on Ru, Rh, Ir and NiAl, derived from measurements (three are those of functionals that match molecular beams, one of them RPBE), the mean absolute error was 0.41 eV (46% of the mean size) in rev-vdW-DF2, 0.50 (55%) in r²SCAN+rVV10, 0.35 (39%) in optB88-vdW and 0.16 (18%) in RPBE. On average rev-vdW-DF2 put the 7 from the gas 0.56 eV (77%) too low, the 5 splittings on the surface 0.29 eV (31%) too low and the 3 recombinations 0.28 eV (22%) too high. In rev-vdW-DF2, 29 differences between them of over 0.2 eV (0.87 on average) were 58% off, and 86% had the right sign. So rev-vdW-DF2 missed our pass mark (0.2 eV and 25%, with differences under 50% off and 85% right in sign). RPBE met it. Trends between faces are barely tested. No measured case had a halogen, a precursor or a large ligand, or was on Mo or a silicide.", "Against 9 binding energies of H, O and small molecules on Ru, Rh and Ir, derived from measurements, the mean absolute error was 0.33 eV (29% of the mean size) in rev-vdW-DF2, 0.49 (43%) in r²SCAN+rVV10, 0.33 (29%) in optB88-vdW and 0.29 (25%) in RPBE. In rev-vdW-DF2, all of them were too strong. RPBE's error is mostly that of NH₃ and two alkanes, which it binds too weakly or not at all. In rev-vdW-DF2, 7 differences between them of over 0.2 eV (0.61 on average) were 25% off, and 100% had the right sign. So rev-vdW-DF2 missed our pass mark (0.2 eV and 25%, with differences under 50% off and 85% right in sign). Trends between faces are barely tested. No measured case had a halogen, a precursor or a large ligand, or was on Mo or a compound."], "this_network": {"fragments": 61, "steps": {"with a saddle": 80, "with no saddle on their lowest proposed path": 4, "with an estimated top": 6}, "layers": 11}, "how_steps_are_given": "Each functional's list is the reaction energy and the barrier (electronic, in eV), and log10 of the rate constant per second at 200, 300 and 400 °C. All are for the bare face, and count from reactants that lie apart, so crowding changes them. A rate is the constant times each reactant's coverage, and a landing's is for one site at its dose's pressure. The bonds and the prefactor are rev-vdW-DF2's, and the prefactor goes with the electronic barrier at 300 °C. The lists of fastest steps rank only scissions, chosen transfers and desorption, and not additions or most other reverse steps, which may be faster.", "cycle": {"simulation": "rev-vdW-DF2's at 400 °C", "outcome": "no growth of Co, with solid C favoured", "route": "A closed route for one unit of film, which doesn't run at any useful rate. It's pieced together from the commonest steps in any of that simulation's cycles, with a preference for taking up a co-reactant and for ordinary by-products.", "net": {"reaction": "Co(acac)3(g) + 3/2 CH3OH(g) → Co(s) + 3 Hacac(g) + 3/2 HCHO(g)", "electronic energy, and free energy at 200, 300 and 400 °C with each gas at 1 bar, in eV": {"rev-vdW-DF2": [1.68, -0.37, -0.74, -1.09], "r²SCAN+rVV10": [2.38, 0.33, -0.03, -0.39], "optB88-vdW": [2.03, -0.02, -0.38, -0.74], "RPBE": [0.82, -1.23, -1.59, -1.95]}, "agreement": "The functionals agree on the sign at 300 °C, where they differ by up to 1.56 eV, or 228% of its mean size.", "by_other_methods": {"about": "Enthalpy at 298 K, partly from measurement. The gases and the solid's free atoms are in each method, in Gaussians, with rev-vdW-DF2's vibrations. The atoms condense by their elements' measured enthalpies of sublimation (CRC Handbook, 2000), and a compound forms from its elements in rev-vdW-DF2. It has no spin–orbit coupling, whose lowering of a heavy atom would put deposition further downhill. No rate or simulation uses it. Against the tabulated enthalpies of 12 reductions of gaseous halides and oxides by H₂, the mean absolute error was 0.46 eV (20% of the mean size) in ωB97M-V, 0.55 (23%) in ωB97M(2) and 0.35 (15%) in CCSD(T). So ωB97M-V missed our pass mark (0.5 eV and 15%). On the 26 reactions by which the slabs' methods were checked, the mean absolute error was 0.72 eV (21% of the mean size) in ωB97M-V, 0.85 (25%) in ωB97M(2) and 0.32 (9.4%) in CCSD(T). On the 3 that burn ligands, the mean absolute error was 1.68 eV (2.7% of the mean size) in ωB97M-V, 1.68 (2.7%) in ωB97M(2) and 0.32 (2.1%) in CCSD(T) (on the 1 that gave a value). No scored case had Rh or Ir. The double hybrid ωB97M(2) can break down on Ni and Co complexes: it gives 4.0 eV for Ni(CO)4 → Ni + 4 CO, over twice CCSD(T)'s 1.9. No scored case had Co.", "enthalpy_at_25_°C_eV": {"ωB97M-V": 1.15, "ωB97M(2)": 2.12}}}, "doses": [{"dose": "Co(acac)3", "sum": "Co(acac)3(g) + 3 CHCC* → Co(s) + 3 Hacac(g) + 9 C*", "steps": [{"step": "Co(acac)3(g) → Co(acac)3*", "rev-vdW-DF2": [-2.61, 0.0, 3.6, 3.6, 3.6], "r²SCAN+rVV10": [-3.41, 0.0, 3.6, 3.6, 3.6], "optB88-vdW": [-2.55, 0.0, 3.6, 3.6, 3.6], "RPBE": [1.96, 1.96, -24.6, -21.2, -18.7]}, {"step": "Co(acac)3* → Co(acac)2* + acac*", "note": "Its lowest proposed path only rose, with no saddle, so the barrier is a lower bound for that path.", "rev-vdW-DF2": [-0.54, 0.28, 9.9, 10.4, 10.7], "r²SCAN+rVV10": [-0.17, 0.4, 8.6, 9.3, 9.8], "optB88-vdW": [-0.4, 0.27, 10.0, 10.5, 10.8], "RPBE": [-0.06, 0.15, 11.2, 11.5, 11.7], "log10_prefactor": 12.8}, {"step": "Co(acac)2* → Co(CH3C(O)CHC(CH2)O)(acac)* + H*", "rev-vdW-DF2": [-0.37, 0.32, 10.5, 10.9, 11.2], "r²SCAN+rVV10": [-0.37, 0.38, 9.9, 10.4, 10.7], "optB88-vdW": [-0.29, 0.43, 9.4, 10.0, 10.4], "RPBE": [-0.11, 0.6, 7.6, 8.5, 9.1], "bonds_at_the_saddle": "C–H 1.46 Å", "log10_prefactor": 13.7}, {"step": "Co(CH3C(O)CHC(CH2)O)(acac)* → Co(acac)* + CH3C(O)CHC(CH2)O*", "note": "Its lowest proposed path only rose, with no saddle, so the barrier is a lower bound for that path.", "rev-vdW-DF2": [0.42, 0.75, 6.0, 7.2, 8.1], "r²SCAN+rVV10": [0.27, 0.29, 10.9, 11.3, 11.6], "optB88-vdW": [0.57, 0.84, 5.0, 6.5, 7.5], "RPBE": [0.26, 0.73, 6.1, 7.4, 8.2], "log10_prefactor": 13.8}, {"step": "Co(acac)* → Co* + acac*", "rev-vdW-DF2": [0.09, 0.54, 6.2, 7.2, 8.0], "r²SCAN+rVV10": [-0.03, 0.57, 5.8, 6.9, 7.7], "optB88-vdW": [0.08, 0.52, 6.4, 7.4, 8.1], "RPBE": [0.09, 0.63, 5.3, 6.5, 7.3], "bonds_at_the_saddle": "Co–O 2.71 Å", "log10_prefactor": 12.0}, {"step": "CHCC* → C2* + CH*", "times": "3", "rev-vdW-DF2": [0.15, 1.06, 1.6, 3.6, 4.9], "r²SCAN+rVV10": [0.31, 1.14, 0.8, 2.8, 4.3], "optB88-vdW": [0.1, 1.03, 1.9, 3.8, 5.1], "RPBE": [0.17, 1.09, 1.3, 3.3, 4.7], "bonds_at_the_saddle": "C–C 2.19 Å", "log10_prefactor": 12.9}, {"step": "C2* → 2 C*", "times": "3", "rev-vdW-DF2": [0.29, 1.45, -2.0, 0.7, 2.5], "r²SCAN+rVV10": [1.29, 2.15, -9.4, -5.5, -2.7], "optB88-vdW": [0.31, 1.49, -2.4, 0.3, 2.2], "RPBE": [0.58, 1.64, -4.0, -1.0, 1.1], "bonds_at_the_saddle": "C–C 1.90 Å", "log10_prefactor": 13.4}, {"step": "CH* → C* + H*", "times": "3", "rev-vdW-DF2": [0.28, 1.03, 3.3, 5.1, 6.3], "r²SCAN+rVV10": [0.4, 1.22, 1.3, 3.4, 4.9], "optB88-vdW": [0.33, 1.09, 2.7, 4.5, 5.9], "RPBE": [0.44, 1.2, 1.6, 3.6, 5.1], "bonds_at_the_saddle": "C–H 1.66 Å", "log10_prefactor": 14.2}, {"step": "CH3C(O)CHC(CH2)O* + H* → acac*", "rev-vdW-DF2": [0.12, 0.96, 3.3, 5.2, 6.5], "r²SCAN+rVV10": [0.06, 0.99, 3.1, 5.0, 6.3], "optB88-vdW": [0.0, 0.94, 3.6, 5.4, 6.7], "RPBE": [-0.15, 0.87, 4.3, 6.0, 7.2], "bonds_at_the_saddle": "C–H 1.54 Å", "log10_prefactor": 13.7}, {"step": "acac* + H* → Hacac*", "times": "3", "rev-vdW-DF2": [0.69, 1.42, -0.6, 2.0, 3.8], "r²SCAN+rVV10": [0.98, 1.78, -4.5, -1.2, 1.1], "optB88-vdW": [0.68, 1.42, -0.6, 2.0, 3.8], "RPBE": [0.6, 1.35, 0.1, 2.6, 4.3], "bonds_at_the_saddle": "O–H 1.31 Å", "log10_prefactor": 14.5}, {"step": "Hacac* → Hacac(g)", "times": "3", "rev-vdW-DF2": [1.14, 1.14, 7.3, 9.3, 10.7], "r²SCAN+rVV10": [1.33, 1.33, 5.3, 7.6, 9.3], "optB88-vdW": [1.13, 1.13, 7.4, 9.4, 10.8], "RPBE": [-0.82, 0.0, 13.0, 13.1, 13.1], "log10_prefactor": 19.3}, {"step": "Co* → Co(s)", "reaction_energy_eV": {"rev-vdW-DF2": -1.03, "r²SCAN+rVV10": -0.95, "optB88-vdW": -0.98, "RPBE": -0.94}}]}, {"dose": "CH3OH", "sum": "3/2 CH3OH(g) + 9 C* → 3/2 HCHO(g) + 3 CHCC*", "steps": [{"step": "CH3OH(g) → CH3OH*", "times": "3/2", "rev-vdW-DF2": [-0.57, 0.0, 5.2, 5.1, 5.1], "r²SCAN+rVV10": [-0.7, 0.0, 5.2, 5.1, 5.1], "optB88-vdW": [-0.61, 0.0, 5.2, 5.1, 5.1], "RPBE": [0.0, 0.0, 1.6, 1.8, 2.0]}, {"step": "CH3OH* → CH3O* + H*", "times": "3/2", "rev-vdW-DF2": [-0.81, 0.79, 6.4, 7.6, 8.4], "r²SCAN+rVV10": [-1.05, 0.79, 6.4, 7.6, 8.4], "optB88-vdW": [-0.78, 0.85, 5.9, 7.1, 8.0], "RPBE": [-0.53, 0.97, 4.6, 6.1, 7.1], "bonds_at_the_saddle": "O–H 1.30 Å", "log10_prefactor": 14.6}, {"step": "CH3O* → HCHO* + H*", "times": "3/2", "rev-vdW-DF2": [0.34, 0.9, 4.8, 6.2, 7.2], "r²SCAN+rVV10": [0.46, 0.94, 4.4, 5.9, 6.9], "optB88-vdW": [0.48, 1.0, 3.7, 5.3, 6.5], "RPBE": [0.56, 1.06, 3.1, 4.8, 6.0], "bonds_at_the_saddle": "C–H 1.54 Å", "log10_prefactor": 14.1}, {"step": "HCHO* → HCHO(g)", "times": "3/2", "rev-vdW-DF2": [1.11, 1.11, 5.7, 7.7, 9.0], "r²SCAN+rVV10": [1.34, 1.34, 3.2, 5.6, 7.3], "optB88-vdW": [1.03, 1.03, 6.6, 8.4, 9.6], "RPBE": [0.25, 0.25, 13.0, 13.1, 13.1], "log10_prefactor": 17.4}, {"step": "C* + H* → CH*", "times": "3", "rev-vdW-DF2": [-0.28, 0.75, 5.6, 7.0, 8.0], "r²SCAN+rVV10": [-0.4, 0.82, 4.9, 6.4, 7.5], "optB88-vdW": [-0.33, 0.76, 5.5, 7.0, 8.0], "RPBE": [-0.44, 0.75, 5.6, 7.0, 8.0], "bonds_at_the_saddle": "C–H 1.66 Å", "log10_prefactor": 13.7}, {"step": "2 C* → C2*", "times": "3", "rev-vdW-DF2": [-0.29, 1.16, 1.1, 3.2, 4.8], "r²SCAN+rVV10": [-1.29, 0.87, 4.3, 5.9, 7.0], "optB88-vdW": [-0.31, 1.18, 0.9, 3.1, 4.6], "RPBE": [-0.58, 1.06, 2.2, 4.2, 5.5], "bonds_at_the_saddle": "C–C 1.90 Å", "log10_prefactor": 13.5}, {"step": "C2* + CH* → CHCC*", "times": "3", "rev-vdW-DF2": [-0.15, 0.91, 3.1, 4.8, 6.0], "r²SCAN+rVV10": [-0.31, 0.83, 3.9, 5.5, 6.6], "optB88-vdW": [-0.1, 0.93, 2.9, 4.6, 5.9], "RPBE": [-0.17, 0.92, 3.0, 4.7, 5.9], "bonds_at_the_saddle": "C–C 2.19 Å", "log10_prefactor": 12.8}]}]}, "competing_reactions": {"fastest_steps_of_each_reactant_and_ligand": {"Co(acac)3*": [{"step": "Co(acac)3* → Co(CH3C(O)CHC(CH2)O)(acac)2* + H*, with no saddle by assumption", "note": "Many starts of Co(acac)3* fell apart as they relaxed on the learned potential PET-MAD, so the simulation lets it split and rejoin with no saddle, beside any path that has one. DFT didn't test that.", "reaction_energy_eV": {"rev-vdW-DF2": -0.24, "r²SCAN+rVV10": -0.44, "optB88-vdW": -0.18, "RPBE": -0.1}}, {"step": "Co(acac)3* → Co(acac)2* + acac*", "values": "as above"}, {"step": "Co(acac)3* → Co(CH3C(O)CHC(CH2)O)(acac)2* + H*", "rev-vdW-DF2": [-0.24, 0.61, 7.1, 8.0, 8.7], "r²SCAN+rVV10": [-0.44, 0.97, 3.2, 4.8, 6.0], "optB88-vdW": [-0.18, 0.68, 6.4, 7.5, 8.2], "RPBE": [-0.1, 0.85, 4.5, 5.9, 6.9], "bonds_at_the_saddle": "C–H 1.46 Å", "log10_prefactor": 13.4}, {"step": "Co(acac)3* → Co(acac)3(g)", "rev-vdW-DF2": [2.61, 2.61, -7.3, -2.3, 1.2], "r²SCAN+rVV10": [3.41, 3.41, -15.9, -9.4, -4.8], "optB88-vdW": [2.55, 2.55, -6.7, -1.8, 1.6], "RPBE": [-1.96, 0.0, 13.0, 13.1, 13.1], "log10_prefactor": 20.6}], "CH3OH*": [{"step": "CH3OH* → CH3OH(g)", "rev-vdW-DF2": [0.57, 0.57, 10.5, 11.3, 11.9], "r²SCAN+rVV10": [0.7, 0.7, 9.1, 10.2, 10.9], "optB88-vdW": [0.61, 0.61, 10.0, 11.0, 11.6], "RPBE": [0.0, 0.0, 13.0, 13.1, 13.1], "log10_prefactor": 16.4}, {"step": "acac* + CH3OH* → Hacac* + CH3O*", "rev-vdW-DF2": [-0.11, 0.35, 8.9, 9.4, 9.7], "r²SCAN+rVV10": [-0.07, 0.48, 7.5, 8.3, 8.8], "optB88-vdW": [-0.1, 0.32, 9.2, 9.6, 10.0], "RPBE": [0.08, 0.65, 5.7, 6.8, 7.5], "bonds_at_the_saddle": "O–H 1.37 Å, O–H 1.09 Å", "log10_prefactor": 12.5}, {"step": "CH3OH* → CH3O* + H*", "values": "as above"}], "acac*": [{"step": "acac* + CH3OH* → Hacac* + CH3O*", "values": "as above"}, {"step": "acac* → CH3C(O)CHC(CH2)O* + H*", "rev-vdW-DF2": [-0.12, 0.85, 5.8, 7.1, 8.1], "r²SCAN+rVV10": [-0.06, 0.93, 4.9, 6.4, 7.5], "optB88-vdW": [0.0, 0.94, 4.8, 6.3, 7.4], "RPBE": [0.15, 1.02, 3.9, 5.6, 6.8], "bonds_at_the_saddle": "C–H 1.54 Å", "log10_prefactor": 14.6}]}, "the_precursor_alone": {"about": "One dose and purge of the precursor on the clean face at 400 °C, in rev-vdW-DF2's simulation.", "gases_given_off_less_taken_up_per_nm2": {"H2(g)": 14, "CO(g)": 7.7, "Co(acac)3(g)": -1.3, "CO2(g)": 0.089}, "left_on_each_nm2": {"C*": 12, "C2*": 0.11}, "one_of_its_routes": "Co(acac)3(g) → Co(s) + 6 CO(g) + 21/2 H2(g) + 9 C*", "steps": [{"step": "Co(acac)3(g) → Co(acac)3*", "values": "as above"}, {"step": "Co(acac)3* → Co(acac)2* + acac*", "values": "as above"}, {"step": "Co(acac)2* → Co(CH3C(O)CHC(CH2)O)(acac)* + H*", "values": "as above"}, {"step": "Co(CH3C(O)CHC(CH2)O)(acac)* → Co(acac)* + CH3C(O)CHC(CH2)O*", "values": "as above"}, {"step": "Co(acac)* → Co(CH3C(O)CHC(CH2)O)* + H*", "rev-vdW-DF2": [-0.4, 0.44, 9.1, 9.8, 10.3], "r²SCAN+rVV10": [-0.47, 0.38, 9.8, 10.4, 10.8], "optB88-vdW": [-0.26, 0.45, 9.0, 9.7, 10.2], "RPBE": [-0.11, 0.32, 10.4, 10.9, 11.2], "bonds_at_the_saddle": "C–H 1.44 Å", "log10_prefactor": 13.7}, {"step": "Co(CH3C(O)CHC(CH2)O)* → Co* + CH3C(O)CHC(CH2)O*", "rev-vdW-DF2": [0.38, 0.68, 4.9, 6.2, 7.1], "r²SCAN+rVV10": [0.38, 0.38, 8.3, 9.0, 9.5], "optB88-vdW": [0.34, 0.62, 5.5, 6.7, 7.5], "RPBE": [0.35, 0.68, 4.8, 6.1, 7.0], "bonds_at_the_saddle": "Co–O 2.65 Å", "log10_prefactor": 12.1}, {"step": "acac* → CH3C(O)CHC(CH2)O* + H*", "values": "as above"}, {"step": "CH3C(O)CHC(CH2)O* → CH2C(O)CHC(CH2)O* + H*", "times": "3", "rev-vdW-DF2": [-0.13, 0.78, 6.0, 7.2, 8.1], "r²SCAN+rVV10": [-0.29, 0.96, 4.1, 5.7, 6.8], "optB88-vdW": [-0.01, 0.84, 5.4, 6.7, 7.7], "RPBE": [0.14, 0.9, 4.7, 6.2, 7.2], "bonds_at_the_saddle": "C–H 1.51 Å", "log10_prefactor": 14.1}, {"step": "CH2C(O)CHC(CH2)O* → CH2C(O)CHC(CH)O* + H*", "times": "3", "rev-vdW-DF2": [0.21, 0.79, 6.2, 7.5, 8.4], "r²SCAN+rVV10": [0.13, 0.98, 4.2, 5.8, 7.0], "optB88-vdW": [0.27, 0.86, 5.5, 6.9, 7.8], "RPBE": [0.32, 0.91, 4.9, 6.4, 7.5], "bonds_at_the_saddle": "C–H 1.76 Å", "log10_prefactor": 14.5}, {"step": "CH2C(O)CHC(CH)O* → CH2C(O)CHC(C)O* + H*", "times": "3", "rev-vdW-DF2": [0.07, 0.61, 7.7, 8.7, 9.4], "r²SCAN+rVV10": [0.25, 0.79, 5.8, 7.1, 8.0], "optB88-vdW": [0.12, 0.66, 7.1, 8.2, 9.0], "RPBE": [0.15, 0.7, 6.7, 7.8, 8.7], "bonds_at_the_saddle": "C–H 1.65 Å", "log10_prefactor": 14.0}, {"step": "CH2C(O)CHC(C)O* → CC(O)CHCO* + CH2*", "times": "3", "rev-vdW-DF2": [0.73, 0.98, 3.9, 5.6, 6.8], "r²SCAN+rVV10": [1.36, 1.36, -0.2, 2.2, 3.9], "optB88-vdW": [0.77, 1.02, 3.5, 5.2, 6.5], "RPBE": [0.57, 1.0, 3.7, 5.4, 6.6], "bonds_at_the_saddle": "C–C 2.04 Å", "log10_prefactor": 14.2}, {"step": "CC(O)CHCO* → OCCHCO* + C*", "times": "3", "rev-vdW-DF2": [-0.1, 0.62, 6.8, 7.9, 8.6], "r²SCAN+rVV10": [0.21, 0.81, 4.8, 6.2, 7.2], "optB88-vdW": [-0.12, 0.62, 6.8, 7.9, 8.6], "RPBE": [0.04, 0.74, 5.5, 6.8, 7.7], "bonds_at_the_saddle": "C–C 1.92 Å", "log10_prefactor": 13.3}, {"step": "OCCHCO* → CHCO* + CO*", "times": "3", "rev-vdW-DF2": [-0.78, 0.45, 9.2, 10.0, 10.6], "r²SCAN+rVV10": [-0.72, 0.51, 8.6, 9.5, 10.1], "optB88-vdW": [-0.73, 0.47, 8.9, 9.8, 10.4], "RPBE": [-0.91, 0.27, 11.1, 11.5, 11.9], "bonds_at_the_saddle": "C–C 1.73 Å", "log10_prefactor": 13.9}, {"step": "CHCO* → CO* + CH*", "times": "3", "rev-vdW-DF2": [-0.47, 0.44, 8.9, 9.7, 10.2], "r²SCAN+rVV10": [-0.01, 0.66, 6.5, 7.7, 8.5], "optB88-vdW": [-0.53, 0.42, 9.1, 9.8, 10.3], "RPBE": [-0.51, 0.37, 9.6, 10.3, 10.7], "bonds_at_the_saddle": "C–C 1.76 Å", "log10_prefactor": 13.5}, {"step": "CO* → CO(g)", "times": "6", "rev-vdW-DF2": [1.79, 1.79, -2.8, 0.4, 2.6], "r²SCAN+rVV10": [1.69, 1.69, -1.8, 1.2, 3.3], "optB88-vdW": [1.71, 1.71, -2.0, 1.0, 3.2], "RPBE": [1.22, 1.22, 3.2, 5.3, 6.8], "log10_prefactor": 16.1}, {"step": "CH2* → CH* + H*", "times": "3", "rev-vdW-DF2": [-0.38, 0.19, 11.6, 11.9, 12.1], "r²SCAN+rVV10": [-0.24, 0.37, 9.7, 10.3, 10.7], "optB88-vdW": [-0.37, 0.22, 11.3, 11.6, 11.8], "RPBE": [-0.31, 0.25, 11.0, 11.4, 11.6], "bonds_at_the_saddle": "C–H 1.58 Å", "log10_prefactor": 13.5}, {"step": "CH* → C* + H*", "times": "6", "values": "as above"}, {"step": "2 H* → H2*, with no saddle by assumption", "times": "21/2", "note": "Many starts of H2* fell apart as they relaxed on the learned potential PET-MAD, so the simulation lets it split and rejoin with no saddle, beside any path that has one. DFT didn't test that.", "reaction_energy_eV": {"rev-vdW-DF2": 0.81, "r²SCAN+rVV10": 0.94, "optB88-vdW": 0.78, "RPBE": 0.78}}, {"step": "H2* → H2(g)", "times": "21/2", "rev-vdW-DF2": [0.29, 0.29, 11.6, 12.0, 12.3], "r²SCAN+rVV10": [0.34, 0.34, 11.0, 11.6, 11.9], "optB88-vdW": [0.22, 0.22, 12.4, 12.7, 12.9], "RPBE": [0.02, 0.02, 13.0, 13.1, 13.1], "log10_prefactor": 14.6}, {"step": "Co* → Co(s)", "values": "as above"}]}, "by_thermodynamics": {"about": "Each reactant's most favourable overall reaction by itself or with the film, whatever its rate, among the calculated solids and this network's gases, by rev-vdW-DF2's free energy at 300 °C.", "Co(acac)3": {"reaction": "Co(acac)3(g) → Co(s) + 27/4 C(s) + 3 CO2(g) + 21/4 CH4(g)", "electronic energy, and free energy at 200, 300 and 400 °C with each gas at 1 bar, in eV": {"rev-vdW-DF2": [-3.37, -8.51, -9.47, -10.42], "r²SCAN+rVV10": [-2.88, -8.03, -8.99, -9.93], "optB88-vdW": [-3.19, -8.34, -9.3, -10.24], "RPBE": [-4.44, -9.58, -10.55, -11.49]}, "agreement": "The functionals agree on the sign at 300 °C, where they differ by up to 1.56 eV, or 16% of its mean size."}, "CH3OH": {"reaction": "CH3OH(g) → 1/4 CO2(g) + 3/4 CH4(g) + 1/2 H2O(g)", "electronic energy, and free energy at 200, 300 and 400 °C with each gas at 1 bar, in eV": {"rev-vdW-DF2": [-0.68, -0.99, -1.04, -1.09], "r²SCAN+rVV10": [-0.7, -1.01, -1.06, -1.11], "optB88-vdW": [-0.68, -0.99, -1.04, -1.1], "RPBE": [-0.78, -1.09, -1.15, -1.2]}, "agreement": "The functionals agree on the sign at 300 °C, where they differ by up to 0.11 eV, or 10% of its mean size."}}, "decomposition_in_the_gas": {"method": "Single points in Gaussian bases in our DFT code, on PBE0-D3(BJ) structures, for the single steps that a search with the learned potential OrbMol-v2 found likeliest. Saddles have transition-state theory's rates, and bonds that break without one a ceiling, from rejoining at every collision. The rates are for 10 Pa of the vapour in 100 Pa of N2, and are forward ones alone, so less is lost where the products rejoin. Surfaces, chains and routes of several steps aren't counted, and can be far faster. Against 5 measured rates of silanes' and aluminium alkyls' eliminations at high pressure, the rates were off by a mean factor of 18.1 in ωB97M-V, 19.8 in PBE0-D3(BJ) and 86.0 in r²SCAN-D4. As free-energy barriers, in ωB97M-V, 8 differences between them of over 0.2 eV (0.68 on average) were 29% off, and 100% had the right sign. So ωB97M-V missed our pass mark (tenfold, with differences under 50% off and 85% right in sign). No transition metal's rate was checked, nor the slowing at low pressure. These rates aren't in the simulation.", "Co(acac)3": {"fastest_at_400_°C": "Co(acac)3 → Co(acac)2 + acac", "doubts": ["Some of these results are doubtful; see the notes after them."], "log10 of a ceiling on the calculated channels' forward rate per second at 200, 300 and 400 °C": {"ωB97M-V": [3.7, 6.5, 6.8], "PBE0-D3(BJ)": [6.1, 6.8, 6.8], "r²SCAN-D4": [-4.1, 0.7, 4.1], "ωB97M(2)": [-4.9, 0.1, 3.5]}, "notes_on_the_results": {"doubts": ["The fastest channel, Co(acac)3 → Co(acac)2 + acac, needs a change of spin, so its real rate may be lower by many powers of ten."]}}, "CH3OH": {"fastest_at_400_°C": "CH3OH → CH3 + OH", "log10 of a ceiling on the calculated channels' forward rate per second at 200, 300 and 400 °C": {"ωB97M-V": [-27.2, -20.1, -15.0], "PBE0-D3(BJ)": [-26.3, -19.3, -14.4], "r²SCAN-D4": [-24.5, -17.9, -13.2], "ωB97M(2)": [-27.5, -20.3, -15.2], "CCSD(T)": [-26.8, -19.7, -14.8]}}}}, "simulated_growth": {"about": "Simulated every 25 °C. Growth is the metal's atoms a nm² in the last cycle, and counts from 0.15. It's unlimited, as in chemical vapour deposition, if it's over 30 or if a dose of the precursor by itself still deposits over a quarter as much after 200 to 1,900 s of it, on the shared steps, which lack any traps or routes that this cycle's add. That deposit may then still be changing, by tenfold or more. What one reactant deposits otherwise is named at about that share, and etching is a net loss of the metal. Such rates assume an endless supply of gas. Self-limited growth needn't be saturated, since the cycle may clear the residues that stop a reactant by itself. A window is where growth is self-limited, the metal's share of the deposit is within 9 at.% of the film's, the precursor doesn't go on depositing with its residues, and no foreign solid is named. One is named only if it's favoured at the end of every dose (in unlimited growth, of the precursor's), among the elements and the incomplete set of compounds, nearly all binary, that were calculated. The face also has to hold over one atom a nm² of each of its foreign elements, even if only in whole ligands, so a solid may be favoured within a window too. Of several, the one that gains most for each of its atoms is named, though another may be more stable. All four functionals put every checked deposition from a halide, a carbonyl or RuO4 too far uphill, by about half of its enthalpy's mean size, so a lack of growth, or etching, may be false even where they agree.", "doubt": "With no Hubbard U, rev-vdW-DF2 forms CoO from its elements with a static energy of -1.58 eV, 32% less in size than r²SCAN+rVV10's -2.33, so it may miss an oxide. As the precursor lands, a ligand already lets go of much of its hold on the metal, so its binding includes that, and its first barriers aren't those of the whole molecule. Whether a search finds such a form is partly chance, and can make similar precursors' binding differ by over 2 eV. The precursor's carbon has no sink in the model's main runs, so any that stays shuts the face, and limits the growth by assumption. A lack of deposition by the precursor alone, or a window's upper end, is therefore no sign that it's stable. In the other limit, if its carbon can also become graphite with no barrier, which may be too easy, the precursor alone first goes on depositing at 175 °C in rev-vdW-DF2. Only bare C atoms and chains become graphite, so any other fragments can jam the face, and delay that by over 100 K. Near or below the simulated amounts of C*, DFT's layers rebuild the face or react, so their saturation is unsure, and a real face may go on reacting.", "rev-vdW-DF2": {"outcomes": {"50 to 650 °C": "no growth of Co, with solid C favoured"}, "°C": [100, 150, 200, 250, 300, 350, 400], "Co in a cycle": [0, 0, 0, 0, 0, 0, 0], "Co from the precursor alone, with no sink for its carbon": [0, 0.0053, 0, 0, 0, 0, 0], "Co from the precursor alone, if its residues can form solids, and its carbon graphite, with no barrier": [0, 0.031, 1.4, 28, 280, 1900, 8900], "C left in broken ligands by its first dose": [12, 11, 11, 14, 13, 12, 12], "at_400_°C_where_the_cycles_give_no_growth": {"left_on_each_nm2": {"C*": 14, "C2*": 0.095}, "most_limiting_step": "The face is still slowly filling with C, of which the doses remove less than they bring."}}, "r²SCAN+rVV10": {"outcomes": {"50 to 650 °C": "no growth of Co, with solid C favoured"}, "°C": [100, 150, 200, 250, 300, 350, 400], "Co in a cycle": [0, 0, 0, 0, 0, 0, 0], "Co from the precursor alone, with no sink for its carbon": [0.014, 0.0075, 0, 0, 0, 0, 0], "Co from the precursor alone, if its residues can form solids, and its carbon graphite, with no barrier": [0.014, 0.025, 0.29, 2.1, 17, 21, 8.3], "C left in broken ligands by its first dose": [5.4, 10, 12, 12, 11, 10, 9.0], "at_400_°C_where_the_cycles_give_no_growth": {"left_on_each_nm2": {"C2*": 4.2, "C*": 0.53, "CHCC*": 0.38}}}, "optB88-vdW": {"outcomes": {"50 to 650 °C": "no growth of Co, with solid C favoured"}, "°C": [100, 150, 200, 250, 300, 350, 400], "Co in a cycle": [0, 0, 0, 0, 0, 0, 0], "Co from the precursor alone, with no sink for its carbon": [0, 0, 0, 0, 0, 0, 0], "Co from the precursor alone, if its residues can form solids, and its carbon graphite, with no barrier": [0.0068, 0.15, 5.7, 88, 420, 65, 2.2], "C left in broken ligands by its first dose": [11, 11, 12, 12, 11, 10, 12], "at_400_°C_where_the_cycles_give_no_growth": {"left_on_each_nm2": {"C*": 12, "C2*": 0.27}, "most_limiting_step": "The face is still slowly filling with C, of which the doses remove less than they bring."}}, "RPBE": {"outcomes": {"50 to 650 °C": "no growth of Co"}, "°C": [100, 150, 200, 250, 300, 350, 400], "Co in a cycle": [0, 0, 0, 0, 0, 0, 0], "Co from the precursor alone, with no sink for its carbon": [0, 0, 0, 0, 0, 0, 0], "Co from the precursor alone, if its residues can form solids, and its carbon graphite, with no barrier": [0, 0, 0, 0, 0, 0, 0], "C left in broken ligands by its first dose": [0, 0, 0, 0, 0, 0, 0], "at_400_°C_where_the_cycles_give_no_growth": {"left_on_each_nm2": {}}}, "rev-vdW-DF2, if every adsorbate crowds every other": {"50 to 650 °C": "no growth of Co, with solid C favoured"}}, "one_simulated_cycle": {"about": "Cycle 100 of rev-vdW-DF2's simulation at 400 °C, on each nm². Only the largest amounts are given.", "doses": [{"dose": "Co(acac)3", "gases_given_off_less_taken_up": {}, "left_after_its_purge": {"C*": 14, "C2*": 0.096}}, {"dose": "CH3OH", "gases_given_off_less_taken_up": {"H2(g)": 0.68, "CH3OH(g)": -0.59, "HCHO(g)": 0.51, "CO(g)": 0.084}, "left_after_its_purge": {"C*": 14, "C2*": 0.095}}]}, "simulated_window_up_to_400_°C": {"rev-vdW-DF2": "none", "r²SCAN+rVV10": "none", "optB88-vdW": "none", "RPBE": "none", "agreement": "No functional has one.", "rev-vdW-DF2, if every adsorbate crowds every other": "none"}}